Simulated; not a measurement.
{"formula": "LiCeZrN3", "space_group": "P2_1/m", "property": "orbital make-up of the electronic states", "method": {"name": "r²SCAN, with Löwdin's projections of the states", "program": "our DFT code", "known_error": "In our tests on 61 crystals, our DFT code and VASP agreed within 0.05 eV on a centre and 1 point on a share nine times in ten, but another choice of orbitals often changes a share by 10 to 60% of itself, and typically moves a centre by 0.1 eV, or by 0.3 for an early metal's d and 0.7 for a metal's p."}, "notes": ["Our DFT code projects the states on free atoms' orbitals, made orthogonal by Löwdin's method, and our own script averages over energy, so counts and shares are approximate.", "A shell's centre is the mean energy of the middle 80% of its filled states, over all its element's atoms, and its marks are the means around their 10% and 90% points. Its count includes its share of the bonds, so a formally empty shell has one too.", "What a shell has below the lowest energy that is counted, as in the 2s bands of N, O and F, is left out, so its count can be short.", "Energies are from the valence-band top, and states are counted down to −12 eV. A shell may have gaps between its marks, so its centre is a mean and needn't be a level. Weight in a distant band can pull a mark far out, and the centre too.", "The shares of the highest filled and the lowest empty state are means over any states that are degenerate with them. Those within 0.3 eV can differ, since a flatter band nearby can outweigh that state.", "The rest of the states lies in shells that aren't named, such as most elements' outer s, or in no orbital, as between the atoms. Most metals' empty p shells aren't projected on, so their neighbours' counts and shares take in part of that weight.", "The d shell of Ce is wide enough to take in part of the neighbours' states, so its weight in the filled states can be too high.", "These states are calculated without spin–orbit coupling, which would split Ce 4f.", "The remaining notes are on the crystal's structure and ground state.", "The gap in r²SCAN is typically 20 to 30% too narrow, by our tests."], "structure": {"cell": {"a": 5.982, "b": 3.422, "c": 8.376, "beta": 103.76}, "sites": [["Li", "2e", 0.1615, 0.25, 0.0554], ["Ce", "2e", 0.8471, 0.25, 0.3056], ["Zr", "2e", 0.6376, 0.25, 0.6699], ["N", "2e", 0.2573, 0.25, 0.5074], ["N", "2e", 0.4681, 0.25, 0.2186], ["N", "2e", 0.9843, 0.25, 0.8142]], "relaxed_in": "r²SCAN", "starting_structure": "a calculated one from the Alexandria database"}, "values": {"filled_shells": {"Ce 5d": {"electrons_per_atom": 1.7, "centre_eV": -2.4, "lower_mark_eV": -5.3, "upper_mark_eV": -1.0}, "Ce 4f": {"electrons_per_atom": 0.9, "centre_eV": -1.04, "lower_mark_eV": -2.5, "upper_mark_eV": -0.4}, "Zr 4d": {"electrons_per_atom": 2.2, "centre_eV": -2.4, "lower_mark_eV": -4.9, "upper_mark_eV": -1.0}, "N 2p": {"electrons_per_atom": 4.1, "centre_eV": -1.78, "lower_mark_eV": -3.2, "upper_mark_eV": -0.5}}, "shares_within_0.3_eV_of_the_valence_band_top_percent": {"N 2p": 77, "Ce 4f": 8, "Ce 5d": 4, "Zr 4d": 4, "the rest": 7}, "shares_within_0.3_eV_of_the_conduction_band_bottom_percent": {"Ce 4f": 91, "Zr 4d": 4, "Ce 5d": 2, "N 2p": 2, "the rest": 1}, "shares_of_the_highest_filled_state_percent": {"N 2p": 80, "Ce 4f": 7, "Ce 5d": 4, "Zr 4d": 1, "the rest": 8}, "shares_of_the_lowest_empty_state_percent": {"Ce 4f": 84, "Zr 4d": 10, "Ce 5d": 3, "N 2p": 3, "the rest": 1}}, "ground_state": {"method": "r²SCAN", "program": "our DFT code", "energy_above_hull_meV_per_atom": 68, "magnetic_order": "none"}, "run_times": {"this_property": ["Our DFT code, r²SCAN single point with density of states (12 atoms, 120 k-points, 1,120-point k-mesh for the density of states): 33 s on 16 vCPUs (Intel Xeon)."]}}